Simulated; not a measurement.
{"formula": "C16H14N2O10", "space_group": "P-1", "property": "relaxed structure and formation energy", "method": {"name": "r²SCAN+rVV10", "program": "dft", "known_error": "On molecular and organic crystals with hydrogen in our tests, none with a Hubbard U, it put 14 formation energies 0.1 eV per atom below their measured enthalpies, and made volumes 5% too small, on average. Its competing phases and elements may have used any of our builds. Put on one zero, their energies agreed within 0.13 meV per atom in nine of ten, but about one magnetic run in fifty ended in another state."}, "notes": ["The hull is built from a list of measured and predicted phases of these elements, in the same method. Most of those were relaxed by a learned potential and then loosely by DFT, which in a few left the potential's cell as it was.", "The formation energy leaves out zero-point energy, which matters with so much hydrogen.", "The cohesive energy is relative to free atoms, and not to free molecules.", "An organic compound can lie far above the hull and still keep, since its bonds change only over high barriers.", "The groups are judged by their atoms' distances, and leave out bonds to metals.", "A label such as C1 counts that element's sites, in the structure's order.", "The formation energy is relative to graphite, H₂ molecules, O₂ molecules and N₂ molecules.", "Our list of phases has no other structure of this formula, so none was compared.", "In a crystal of molecules, the gap in r²SCAN+rVV10 was typically 35 to 45% narrower than by G₀W₀ in our tests."], "structure": {"cell": {"a": 6.423, "b": 7.865, "c": 8.392, "alpha": 91.57, "beta": 104.65, "gamma": 105.62}, "sites": [["C", "2i", 0.0296, 0.2143, 0.3523], ["C", "2i", 0.072, 0.7434, 0.3483], ["C", "2i", 0.1295, 0.362, 0.629], ["C", "2i", 0.1403, 0.7312, 0.1913], ["C", "2i", 0.1789, 0.34, 0.4787], ["C", "2i", 0.1722, 0.888, 0.6272], ["C", "2i", 0.224, 0.8653, 0.4772], ["C", "2i", 0.279, 0.498, 0.765], ["H", "2i", 0.0703, 0.1983, 0.2361], ["H", "2i", 0.1959, 0.1735, -0.0242], ["H", "2i", 0.2905, 0.9855, 0.725], ["H", "2i", 0.3333, 0.4216, 0.4592], ["H", "2i", 0.2846, 0.6049, 0.0794], ["H", "2i", 0.2988, 0.0327, 0.0557], ["H", "2i", 0.5298, 0.7071, 0.829], ["O", "2i", 0.0938, 0.8224, 0.0787], ["O", "2i", 0.2628, 0.6229, 0.192], ["O", "2i", 0.2425, 0.4968, 0.9021], ["O", "2i", 0.3415, 0.1528, 0.0241], ["O", "2i", 0.4426, 0.6148, 0.7284], ["N", "2i", 0.4228, 0.9571, 0.4393]], "relaxed_in": "r²SCAN+rVV10", "before_relaxation": {"source": "a measured one from the Crystallography Open Database", "space_group": "P-1", "cell": {"a": 6.691, "b": 7.857, "c": 8.767, "alpha": 95.66, "beta": 100.63, "gamma": 105.6}, "sites": [["C", "2i", 0.0133, 0.21, 0.3521], ["C", "2i", 0.0818, 0.7502, 0.3535], ["C", "2i", 0.1122, 0.3518, 0.6226], ["C", "2i", 0.1413, 0.7366, 0.1954], ["C", "2i", 0.1571, 0.3291, 0.4741], ["C", "2i", 0.1814, 0.8884, 0.6264], ["C", "2i", 0.2295, 0.8672, 0.4798], ["C", "2i", 0.2663, 0.4831, 0.7538], ["H", "2i", 0.0472, 0.1954, 0.2543], ["H", "2i", 0.228, 0.205, 0.025], ["H", "2i", 0.2792, 0.9681, 0.7095], ["H", "2i", 0.2867, 0.3958, 0.4575], ["H", "2i", 0.2913, 0.6285, 0.0997], ["H", "2i", 0.306, 0.063, 0.057], ["H", "2i", 0.4939, 0.6658, 0.792], ["O", "2i", 0.1017, 0.8301, 0.1], ["O", "2i", 0.2414, 0.6183, 0.1782], ["O", "2i", 0.2418, 0.4872, 0.887], ["O", "2i", 0.3401, 0.1712, 0.0411], ["O", "2i", 0.4243, 0.5911, 0.7154], ["N", "2i", 0.4269, 0.9597, 0.4434]]}}, "values": {"formation_energy_eV_per_atom": -0.502, "energy_above_hull_meV_per_atom": 209, "cohesive_energy_eV_per_atom": 5.12, "band_gap_eV": 2.22, "gap_is_direct": false, "least_direct_gap_eV": 2.25, "density_g_per_cm3": 1.67, "volume_Å3_per_atom": 9.36, "magnetic_order": "none", "covalent_groups_of_non_metals_per_formula_unit": {"C16H10N2O8": 1, "H2O": 2}, "dimensions_of_bonding": 0, "is_polar": false, "nearest_neighbours_Å": {"H–O": 0.97, "C–H": 1.08, "C–O": 1.23, "N–N": 1.25, "C–C": 1.38}, "neighbours": {"C1, C5 and C6": "1 H at 1.08 Å and 2 C at 1.38 to 1.40 Å (C–C–C 119 to 120°)", "C2 and C3": "3 C at 1.39 to 1.50 Å", "C4 and C8": "2 O at 1.23 to 1.30 Å (124° apart) and 1 C at 1.48 to 1.50 Å", "C7": "2 C at 1.40 Å and 1 N at 1.40 Å", "H1, H3 and H4": "1 C at 1.08 Å", "H2 and H6": "1 O at 0.97 to 0.98 Å, facing 1 O at 1.81 to 1.87 Å (O–H···O 154 to 167°)", "H5 and H7": "1 O at 1.00 to 1.03 Å, facing 1 O at 1.53 to 1.62 Å (O–H···O 155 to 179°)", "O1 and O3": "1 C at 1.23 Å", "O2 and O5": "1 H at 1.00 to 1.03 Å and 1 C at 1.30 Å", "O4": "2 H at 0.97 and 0.98 Å (103° apart)", "N": "1 N at 1.25 Å and 1 C at 1.40 Å (N–N–C 115°)"}, "lowest_mixture_of_other_formulas": [{"formula": "NH4HCO3", "space_group": "Pccn", "share_of_atoms": 0.476, "formation_energy_eV_per_atom": -0.965, "structure_is_from": "the Materials Project"}, {"formula": "C", "share_of_atoms": 0.309}, {"formula": "H2O", "space_group": "R-3", "share_of_atoms": 0.143, "formation_energy_eV_per_atom": -1.067, "structure_is_from": "the Materials Project"}, {"formula": "CO2", "space_group": "Pa-3", "share_of_atoms": 0.071, "formation_energy_eV_per_atom": -1.384, "structure_is_from": "the Materials Project"}], "energy_above_that_mixture_meV_per_atom": 209}, "measured": ["The calculation began from the structure of COD 2217140 (Acta Crystallographica E, 2008, doi:10.1107/S1600536807064112).", "Measured: volume 10.26 Å³/atom (298 K, diffraction).", "Measured: volume 10.25 Å³/atom (298 K, diffraction)."], "notes_on_the_results": {"notes": ["DFT reaches this structure both by itself and after a learned potential has taken the relaxation's first steps. No distortion of lower symmetry was looked for, except any that an order of spins or orbitals brings, so the crystal may be unstable against one.", "Its volume ends 9% smaller than in the measured structure from which it began. The calculation leaves out thermal and zero-point expansion.", "The strongest bonds, judged by their lengths, form separate C₁₆H₁₀O₈N₂ and H₂O groups, and the shortest contact between those is H–O at 1.53 Å. Between atoms other than H it is O–O at 2.56 Å.", "No moments survive from a start with parallel spins.", "The band gap is indirect, from the zone-boundary point k = (0.5, 0, −0.5) to the zone-boundary point k = (0, 0.5, −0.5). The least direct gap lies at a point near k = (0.25, 0.19, −0.47). Here k is in the reciprocal axes of the conventional cell."]}, "run_times": {"relaxation_and_ground_state": ["The learned potential PET-MAD, first guess at the structure, which DFT may not use (42 atoms): 28 s on 4 vCPUs (Intel Xeon).", "r²SCAN+rVV10 single point, 2 runs (42 atoms, 24 k-points, spin-polarised): 11 to 12 s each on 16 vCPUs (Intel Xeon).", "r²SCAN+rVV10 relaxation, 5 runs (42 atoms): from 9 s (24 k-points, 2 steps) to 42 s (24 k-points, 16 steps) on 16 vCPUs (Intel Xeon), summing to 2.0 min.", "r²SCAN+rVV10 single point with band energies, 3 runs (42 atoms, 24 k-points): from 9 s (bands at 15 k-points) to 18 s (bands at 77 k-points) on 16 vCPUs (Intel Xeon), summing to 37 s.", "Together these used 50 vCPU-minutes."]}}